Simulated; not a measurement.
{"formula": "Ba3GaS4Cl", "space_group": "Pnma", "property": "band gap", "method": {"name": "HSE06, without phonons or spin–orbit coupling, but for the values that name the coupling", "program": "dft", "known_error": "In our tests on crystals other than halides to which it gave 4 to 6 eV, HSE06 missed 14 measured band gaps by 0.4 eV on average, nearly always too narrow, and 28 edges of absorption by as much, either way."}, "structure": {"cell": {"a": 12.261, "b": 9.573, "c": 8.411}, "sites": [["Ba", "4c", 0.0186, 0.25, 0.0865], ["Ba", "8d", 0.1676, 0.0195, 0.5833], ["Ga", "4c", 0.3934, 0.25, 0.8104], ["S", "4c", 0.2119, 0.25, 0.8621], ["S", "4c", 0.4932, 0.25, 0.0366], ["S", "8d", 0.0736, 0.5478, 0.1873], ["Cl", "4c", 0.2685, 0.25, 0.3316]], "relaxed_in": "r²SCAN+rVV10", "starting_structure": "a measured one from the Crystallography Open Database"}, "values": {"band_gap_eV": 4.2, "gap_type": "direct", "valence_top_at": "Γ", "conduction_bottom_at": "Γ", "least_direct_gap_eV": 4.2, "band_gap_with_spin_orbit_eV": 4.19}, "ground_state": {"method": "r²SCAN+rVV10", "program": "dft", "energy_above_hull_meV_per_atom": 0, "band_gap_eV": 3.58, "magnetic_order": "none"}, "notes_on_the_results": {"notes": ["The gap with spin–orbit coupling is HSE06's, less the 0.01 eV that the coupling takes from the gap in r²SCAN on this structure."]}, "run_times": {"this_property": ["HSE06 single point with band energies (36 atoms, 8 k-points, bands at 5 k-points): 37 s on 32 vCPUs (AMD EPYC).", "r²SCAN single point (36 atoms, 12 k-points): 16 s on 4 vCPUs (AMD EPYC).", "r²SCAN single point (36 atoms, 54 k-points): 16 s on 16 vCPUs (AMD EPYC).", "r²SCAN single point with band energies, 2 runs (36 atoms, 12 k-points): 10 s (bands at 4 k-points) and 34 s (bands at 47 k-points) on 16 vCPUs (AMD EPYC).", "r²SCAN+SOC single point with band energies (36 atoms, 12 k-points, with a search for the band edges over many further k-points): 62 s on 16 vCPUs (AMD EPYC).", "Together these used 53 vCPU-minutes.", "Of these, the runs added for a study of the band edges with spin–orbit coupling (methods run: r²SCAN, r²SCAN+SOC) used 34 vCPU-minutes.", "A calculation may also rest on runs that weren't added for it."]}}